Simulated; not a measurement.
{"formula": "CuGeIrS4", "space_group": "Imma", "property": "band gap under pressure", "method": {"name": "r²SCAN, from cells of slightly less and more volume with the shape and atoms relaxed, at 0 K", "program": "dft", "known_error": "In our tests of r²SCAN on nine mostly stiff crystals without moments, the gap's dE/d ln V was on average 1.0 eV from the measured one and its dE/dP 7 meV per GPa, though a soft crystal's error per GPa can be many times that."}, "notes": ["The slopes leave out spin–orbit coupling, which can change them.", "The remaining notes are on the crystal's structure and ground state.", "r²SCAN puts Cu's and Ag's filled d levels too high, so such a compound's gap is typically 0.6 to 1.1 eV too narrow, and can close."], "caution": "Some of these results are doubtful; see the notes after them.", "structure": {"cell": {"a": 6.984, "b": 7.114, "c": 9.802}, "sites": [["Cu", "4e", 0, 0.25, 0.6214], ["Ge", "4c", 0.25, 0.25, 0.25], ["Ir", "4a", 0, 0, 0], ["S", "8h", 0, 0.0109, 0.2407], ["S", "8i", 0.2246, 0.25, 0.0076]], "relaxed_in": "r²SCAN", "starting_structure": "a guess, made by putting other elements into another crystal's structure, and relaxing or resizing it with learned potentials"}, "values": {"gap_slope_with_pressure_meV_per_GPa": 9.2, "gap_slope_with_log_volume_eV": -0.99, "least_direct_gap_slope_with_log_volume_eV": -1.58, "hydrostatic_bulk_modulus_GPa": 108}, "ground_state": {"method": "r²SCAN", "program": "dft", "energy_above_hull_meV_per_atom": 0, "band_gap_eV": 0.76, "band_gap_with_spin_orbit_eV": 0.78, "magnetic_order": "none"}, "notes_on_the_results": {"notes": ["With 2% less and more volume (steps of 0.02 in ln V), and the shape and atoms relaxed, the pressure changes by +2.27 and −2.04 GPa, which is a bulk modulus of 108 GPa. Each 1% of volume changes a by 0.35%, b by 0.29% and c by 0.36%.", "The r²SCAN gap changes by +18 meV when squeezed and by −21 meV when stretched, so dE/d ln V is −0.99 eV and dE/dP is 9.2 meV per GPa.", "The least direct gap changes by +30 meV when squeezed and by −33 meV when stretched, so its dE/d ln V is −1.58 eV and its dE/dP is 14.7 meV per GPa.", "A slope of under 1 eV in the volume is within the method's error, so even its sign is unsure."]}, "run_times": {"this_property": ["r²SCAN relaxation in a fixed cell, 6 runs (14 atoms, 180 k-points): from 9 s (1 step) to 22 s (4 steps) on 16 vCPUs (AMD EPYC), summing to 1.7 min.", "r²SCAN single point with band energies, 3 runs (14 atoms): from 21 s (108 k-points, bands at 20 k-points) to 26 s (5×5×5 k-mesh, bands at 39 k-points) on 4 vCPUs (AMD EPYC), summing to 71 s.", "Together these used 32 vCPU-minutes."]}}